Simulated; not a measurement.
{"formula": "ZrTiO4", "space_group": "I4_1/a", "property": "Raman spectrum", "method": {"name": "harmonic modes at Γ, from force constants, Born charges and Raman tensors by perturbation theory in r²SCAN, with Placzek's formula for a powder's areas at 532 nm and 300 K, off resonance", "program": "The DFT code, with our own scripts for the modes, their symmetries and their areas", "known_error": "In our tests on 40 insulators, half of 110 measured Raman lines were met within 1.4%, and nine in ten within 7%; the line of largest area was the one that is measured strongest in 8 of 10 crystals (whose spectra we took from memory), and no efficiency was set against a measured one."}, "notes": ["Strongest means of largest area. Widths aren't calculated, and a narrow line may stand taller.", "Only a few kinds of bond are examined in naming a mode's motion, so it may also stretch others.", "Wavevectors q are in the reciprocal axes of the conventional cell.", "The remaining notes are on the crystal's structure and ground state.", "In a wide-gap oxide of Ti, V, Nb, Ta, Mo or W, the gap in r²SCAN is typically 0 to 15% below the measured edge of absorption, by our tests."], "caution": "Some of these results are doubtful; see the notes after them.", "structure": {"origin_choice": 2, "cell": {"a": 4.961, "c": 10.485}, "sites": [["Zr", "4a", 0, 0.25, 0.125], ["Ti", "4b", 0, 0.25, 0.625], ["O", "16f", 0.1858, 0.0157, 0.2888]], "relaxed_in": "r²SCAN", "starting_structure": "a calculated one from the Alexandria database"}, "values": {"lines_allowed_by_symmetry": 13, "strongest_line_cm-1": 330, "strongest_line_percent_of_area": 23, "strongest_line_efficiency_1e-9_per_cm_per_sr": 400, "total_efficiency_1e-9_per_cm_per_sr": 1800, "lines": [{"frequency_cm-1": 152, "symmetry": "Bg", "area_percent_of_strongest": 37, "kinetic_energy_and_motion": "Ti 48%, O 31%, Zr 21%"}, {"frequency_cm-1": 164, "symmetry": "Eg", "area_percent_of_strongest": 8, "kinetic_energy_and_motion": "Zr 68%, Ti 25%"}, {"frequency_cm-1": 236, "symmetry": "Ag", "area_percent_of_strongest": 51, "kinetic_energy_and_motion": "O 100%; turns TiO₄ groups"}, {"frequency_cm-1": 249, "symmetry": "Eg", "area_percent_of_strongest": 11, "kinetic_energy_and_motion": "O 47%, Ti 29%, Zr 25%"}, {"frequency_cm-1": 259, "symmetry": "Bg", "area_percent_of_strongest": 28, "kinetic_energy_and_motion": "Zr 72%, O 26%"}, {"frequency_cm-1": 330, "symmetry": "Ag", "area_percent_of_strongest": 100, "kinetic_energy_and_motion": "O 100%; bends TiO₄ groups"}, {"frequency_cm-1": 373, "symmetry": "Bg", "area_percent_of_strongest": 58, "kinetic_energy_and_motion": "O 67%, Ti 28%; bends TiO₄ groups"}, {"frequency_cm-1": 406, "symmetry": "Eg", "area_percent_of_strongest": 7, "kinetic_energy_and_motion": "O 66%, Ti 29%; bends TiO₄ groups"}, {"frequency_cm-1": 464, "symmetry": "Eg", "area_percent_of_strongest": 38, "kinetic_energy_and_motion": "O 95%; stretches Zr–O"}, {"frequency_cm-1": 514, "symmetry": "Bg", "area_percent_of_strongest": 4, "kinetic_energy_and_motion": "O 98%; bends TiO₄ groups"}, {"frequency_cm-1": 695, "symmetry": "Eg", "area_percent_of_strongest": 31, "kinetic_energy_and_motion": "O 86%; stretches Ti–O antisymmetrically"}, {"frequency_cm-1": 704, "symmetry": "Bg", "area_percent_of_strongest": "<1", "kinetic_energy_and_motion": "O 77%, Ti 21%; stretches Ti–O antisymmetrically"}, {"frequency_cm-1": 778, "symmetry": "Ag", "area_percent_of_strongest": 65, "kinetic_energy_and_motion": "O 100%; stretches Ti–O symmetrically"}], "optical_modes_by_where_symmetry_allows_them": {"Raman": "3Ag + 5Bg + 5Eg", "infrared": "4Au + 4Eu", "neither Raman nor infrared": "3Bu"}, "mean_electronic_permittivity": 5.51}, "ground_state": {"method": "r²SCAN", "program": "dft", "energy_above_hull_meV_per_atom": 13, "magnetic_order": "none"}, "notes_on_the_results": {"notes": ["The line at 778 cm⁻¹ is 65% as strong as the strongest, so the calculation's error could make them change places.", "In the vibration at 330 cm⁻¹, with the largest move of an atom taken as 0.1 Å, the first-order changes of length include −0.07 to +0.07 Å for Zr–O (2.14 to 2.27 Å long).", "Its harmonic spectrum, by frozen waves, has a mode of 44i cm⁻¹ at q = (1/2, 0, 1/2), so the crystal may distort at 0 K, and all of this is for the undistorted structure.", "The remaining notes are on the crystal's structure and ground state.", "Another structure of this formula, one from Alexandria in space group P2/c, lies 8 meV per atom below the crystal."]}, "run_times": {"this_property": ["r²SCAN DFPT Γ-point phonons, permittivity and Born charges with their ground state (12 atoms, 75 k-points, further k-points of its own for the field's response): 12 s on 16 vCPUs (AMD EPYC).", "r²SCAN DFPT Raman tensors and χ⁽²⁾ with their ground state (12 atoms, 4×4×4 k-mesh, further k-points of its own for the field's response): 37 s on 16 vCPUs (Intel Xeon).", "Together these used 13 vCPU-minutes."]}}